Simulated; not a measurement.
{"formula": "Pt6AgZn", "space_group": "P4/mmm", "property": "optical response and colour of a metal", "method": {"name": "r²SCAN", "program": "dft", "known_error": "In our tests on 21 metals, its reflectance near 633 nm missed the measured one by 4 percentage points in the median, but by 19 to 28 in copper, TiN and AuAl₂, and in an earlier test by 38 in VN."}, "notes": ["The spectrum is that of independent particles, without local fields or spin–orbit coupling. The free electrons' damping isn't calculated, but taken as 0.1 eV. The transitions between bands are smeared by 0.1 eV, and their lifetimes, which would smooth peaks and dips, are left out.", "A reflectance is a flat surface's at normal incidence, and the colour is that of its mirror reflection in daylight. They and ε are means over polarisations. The film is free-standing and has that mean ε, and the sunlight is AM1.5G. The sphere is far smaller than the wavelength, and a value for a range is a mean over photon energy.", "The lowest plasmon is taken as the first energy at which ε₁ rises through zero with an ε₂ under 2, or under 5 if that zero is sharp."], "structure": {"cell": {"a": 3.937, "c": 7.85}, "sites": [["Pt", "1a", 0, 0, 0], ["Pt", "1b", 0, 0, 0.5], ["Pt", "4i", 0, 0.5, 0.258], ["Ag", "1c", 0.5, 0.5, 0], ["Zn", "1d", 0.5, 0.5, 0.5]], "relaxed_in": "r²SCAN", "starting_structure": "a calculated one from the Alexandria database"}, "values": {"unscreened_plasma_energy_of_free_electrons_eV": 6.04, "least_unscreened_plasma_energy_over_polarisations_eV": 5.99, "polarisation_of_plasmon_and_onset": "none, as they are those of the mean ε", "lowest_plasmon_eV": null, "interband_onset_eV": null, "reflectance_percent": {"450 nm": 66, "550 nm": 68, "633 nm": 72, "650 nm": 72}, "permittivity_at_633_nm": {"ε1": -17, "ε2": 22}, "interband_ε2": {"0.5 eV": 92, "0.75 eV": 75, "1 eV": 63, "1.25 eV": 29, "1.5 eV": 28, "2 eV": 21, "3 eV": 11, "5 eV": 4.6}, "plasmonic_quality_−ε1/ε2_at_633_nm": 0.77, "colour_CIELAB": {"L*": 87, "a*": 2, "b*": 3, "C*": 4}, "sunlight_absorbed_by_an_opaque_piece_percent": 26, "daylight_through_a_10_nm_film_percent": 21, "width_of_hyperbolic_range_eV": 0.0, "absorption_of_a_small_sphere_in_water_um2_per_um3": {"400 to 700 nm": 15, "700 to 1350 nm": 2.8}, "mean_interband_ε2_from_800_to_2500_nm": 54}, "ground_state": {"method": "r²SCAN", "program": "dft", "energy_above_hull_meV_per_atom": 36, "magnetic_order": "none"}, "notes_on_the_results": {"notes": ["The free electrons' plasma energy is 6.04 eV (6.0 across c and 6.1 along c). The mean ε₁ first rises through zero at 5.61 eV, but with an ε₂ of 4.3 that is too damped to count as a plasmon. With such a loss a zero counts only if its width is under a fifth of its energy, and this one's width is 2.96 eV. The mean ε has no plasmon up to 24 eV.", "The mean ε₂ of the transitions between bands is already over 1 at 0.3 eV, the lowest energy that is looked at, so no onset is given.", "The absorption of a small sphere of it in water has no strong, clear peak between 0.5 and 5 eV, but rises to 101 μm² per μm³ by 5 eV. The sphere's plasmon needs ε₁ near −3.5 and a small ε₂.", "From 6.21 eV to 6.76 eV, ε₁ is negative for one polarisation and positive for another, and that is the widest of several such stretches. But to count as hyperbolic it has to be larger in size than ε₂ in both, and no such range is 0.05 eV wide. Within that stretch it comes nearest at 6.67 eV, where ε is −0.21 + 4.5i across c and 0.23 + 4.8i along c."]}, "run_times": {"this_property": ["r²SCAN single point with independent-particle optics (8 atoms, 486 k-points, 140 bands, k·p interpolation between the k-points): 1.8 min on 4 vCPUs (AMD EPYC)."]}}